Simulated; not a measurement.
{"formula": "KReO2F4", "space_group": "P-42_1m", "property": "band gap", "method": {"name": "HSE06, without phonons or spin–orbit coupling, but for the values that name the coupling", "program": "dft"}, "notes": ["The change that spin–orbit coupling makes to the gap is from HSE06 made self-consistent with it."], "structure": {"cell": {"a": 5.419, "c": 9.4}, "sites": [["K", "2c", 0, 0.5, 0.1059], ["Re", "2c", 0, 0.5, 0.6904], ["O", "4e", 0.1726, 0.6726, 0.5794], ["F", "4e", 0.1624, 0.6624, 0.8587], ["F", "4e", 0.2593, 0.7593, 0.276]], "relaxed_in": "r²SCAN+rVV10", "starting_structure": "a calculated one, made by putting other elements into a structure from the Materials Project or the Crystallography Open Database and relaxing it with the learned potential PET-OMat"}, "values": {"band_gap_eV": 5.09, "gap_type": "direct", "valence_top_at": "A", "conduction_bottom_at": "A", "least_direct_gap_eV": 5.09, "band_gap_with_spin_orbit_eV": 4.97, "least_direct_gap_with_spin_orbit_eV": 4.97}, "ground_state": {"method": "r²SCAN+rVV10", "program": "dft", "energy_above_hull_meV_per_atom": 0, "band_gap_eV": 3.82, "band_gap_with_spin_orbit_eV": 3.7, "magnetic_order": "none"}, "notes_on_the_results": {"notes": ["The valence bands are as high at Z, to within 0.01 eV.", "The conduction bands are as low at M, to within 0.01 eV."], "on_the_method": {"known_error": "In our tests on 35 oxides of early transition metals to which it gave over 4 eV, HSE06's gap was always wider than the measured one, mostly an edge of absorption, by 1.0 eV on average."}}, "run_times": {"this_property": ["HSE06 single point with band energies, 2 runs (16 atoms, 18 k-points): 10 s (bands at 4 k-points) and 12 s (bands at 3 k-points) on 16 vCPUs (AMD EPYC).", "HSE06+SOC single point with band energies (16 atoms, 18 k-points, bands at 3 k-points): 77 s on 16 vCPUs (AMD EPYC).", "Together these used 26 vCPU-minutes."]}}